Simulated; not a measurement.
{"formula": "Ag2Ta4O11", "space_group": "R-3c", "property": "point defect", "of": {"defect": "W on Ta's site", "site": ["Ta", "6b", 0, 0, 0]}, "method": {"name": "HSE06 supercell at one k-point, with the atoms held where r²SCAN left them after a search in PBEsol, and corrected for its size", "program": "VASP 6.6.1, with our DFT code for the band gap and the permittivities, and pydefect 0.10.1 for the correction"}, "notes": ["Where W has a partly filled d or f shell, its levels are less sure, since its structures and spins come from semilocal functionals, and a hybrid too can misplace such a shell.", "Each charge's spin was chosen at a k-point that splits degenerate levels, and in PBEsol unless another came close there, so a higher one may be the true one. Only the nearest neighbours are listed, so longer bonds may be left out.", "In such a compound of Ta, HSE06's gap may be too wide as well as too narrow, and the levels' depths err with it.", "Spin–orbit coupling is left out, though it is strong in the 5d shell of W, so any level or spin that involves that shell is less sure.", "The remaining notes are on the crystal's structure and ground state.", "r²SCAN puts Cu's and Ag's filled d levels too high, so such a compound's gap is typically 0.8 to 1.5 eV too narrow, and can close."], "structure": {"cell": {"a": 6.213, "c": 36.957}, "sites": [["Ag", "12c", 0, 0, 0.1707], ["Ta", "6b", 0, 0, 0], ["Ta", "18e", 0.3635, 0, 0.25], ["O", "12c", 0, 0, 0.0932], ["O", "18e", 0.752, 0, 0.25], ["O", "36f", 0.0347, 0.2768, 0.531]], "relaxed_in": "r²SCAN", "starting_structure": "a calculated one from the Materials Project"}, "values": {"host_band_gap_eV": 4.13, "stable_charges": [1, 0, -1, -2], "transition_levels": [{"charges": "+1/0", "above_valence_band_eV": 3.1, "below_conduction_band_eV": 1.03}, {"charges": "0/-1", "above_valence_band_eV": 3.38, "below_conduction_band_eV": 0.75}, {"charges": "-1/-2", "above_valence_band_eV": 3.8, "below_conduction_band_eV": 0.33}]}, "ground_state": {"method": "r²SCAN", "program": "our DFT code", "energy_above_hull_meV_per_atom": 0, "magnetic_order": "none"}, "notes_on_the_results": {"notes": ["Charges from +1 to −3 were calculated, in a supercell of 102 atoms whose images lie 10.8 Å apart. There, at one mean-value k-point, away from Γ, VASP relaxed 16 defect structures with PBEsol, and then, with r²SCAN, the best at each charge that the defect held. A relaxation stops, often at its first step in the second functional, once it is predicted to gain under 4 meV more in the first or 8 meV in the second, and that gain is counted. One that runs out of steps may have up to 50 meV left. The size correction (after Kumagai and Oba) uses a static permittivity of 59 to 107 by axis. Of two sites it is on the one that is lowest at a charge of +1, by 0.16 eV in PBEsol. Its other charges were started only there, and on another site its levels may differ.", "VASP then ran HSE06 on six of the defect's structures and on the perfect cell, with the atoms held. Those are the states that were stable in r²SCAN or might become so, with any other spin that lay lowest in PBEsol but that neither of the two could hold, and the hybrid hasn't tested any other charge. The valence-band top is the perfect cell's highest level, moved by r²SCAN's step from its k-point to the true top, and the gap of 4.1 eV is HSE06's by our DFT code. These values leave out spin–orbit coupling, which narrows the ground state's gap by 0.04 eV.", "As the Fermi level rises through the gap, the defect's charge goes from +1 to 0, then −1, then −2. (+1/0) lies 3.10 eV above the valence-band top and 1.03 eV below the conduction-band bottom. (0/−1) lies 3.38 eV above the valence-band top and 0.75 eV below the conduction-band bottom. (−1/−2) lies 3.80 eV above the valence-band top and 0.33 eV below the conduction-band bottom.", "Counting from the valence-band top, the study from r²SCAN's energies, in the same gap, has (+1/0) at 3.19 eV; (0/−1) at 3.41 eV; (−1/−2) at 3.66 eV.", "At a charge of +1, it has 6 O at 1.92 Å, where Ta had 6 O at 1.99 Å. At a charge of 0, with one unpaired electron and 87% of the atoms' spin on one W, it has 6 O at 1.97 Å, where Ta had 6 O at 1.99 Å. At a charge of −1, with two unpaired electrons and 82% of the atoms' spin on one W, it has 6 O at 1.98 to 2.03 Å, where Ta had 6 O at 1.99 Å. At a charge of −2, with three unpaired electrons and 73% of the atoms' spin on one W, it has 6 O at 2.03 Å, where Ta had 6 O at 1.99 Å."], "on_the_method": {"known_error": "Twenty donors' levels were 0.13 eV from measured ones on average, but the eight deeper than 0.1 eV were 0.3 off and the worst 1.2."}}, "run_times": {"this_property": ["Our DFT code, r²SCAN single point (34 atoms, 32 k-points): 22 s on 4 vCPUs (Intel Xeon Platinum 8259CL).", "Our DFT code, HSE06 single point with band energies (34 atoms, 32 k-points, bands at 2 k-points): 96 s on 16 vCPUs (AMD EPYC).", "Our DFT code, r²SCAN single point with band energies (34 atoms, 50 k-points, bands at 4 k-points): 31 s on 4 vCPUs (Intel Xeon Platinum 8124M).", "Our DFT code, r²SCAN DFPT Γ-point phonons, permittivity and Born charges with their ground state (34 atoms, 49 k-points, further k-points of its own for the field's response): 2.8 min on 16 vCPUs (AMD EPYC).", "pydefect, finite-size charge corrections, 24 runs: 2 to 4 s each on 4 vCPUs, summing to 55 s.", "Its runs, timed or not, include those on the perfect crystal, and the semilocal search for the defect's structures."]}}